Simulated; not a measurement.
{"formula": "Ni2InSbO6", "space_group": "R3", "property": "spontaneous polarisation and its reversal", "method": {"name": "r²SCAN+U (U = 2.4 eV on Ni), by the Berry phase along a path from a relaxed non-polar structure, at 0 K", "program": "The DFT code, with our own scripts for that structure, the path, the branch and the barrier", "known_error": "In our tests on 22 ferroelectric phases, the polarisation at 0 K was typically 28% from the one measured at finite temperature and usually too high, by half or more in all five with barriers under 5 meV per atom. At worst it was 6.6 times the measured one in SrBi₂Ta₂O₉ and 3.5 times in Sn₂P₂S₆, or 1.9 and 2.3 times other published values, which we took up only after seeing those misses. No measurement tests the barrier or the field."}, "notes": ["The polarisation is the change from the reference, a non-polar structure halfway to the reversed crystal, on the one branch that the Berry phase follows over 10 points of a path from there to the crystal, which are interpolated and not relaxed. It is the charge that this route carries, and one that moves other atoms, or turns whole molecules, can give another size or the opposite sign.", "The reference was relaxed with its symmetry held, and is given with its own axes, origin and order of sites.", "The shifts of the crystal's sites run from the reference to the crystal, and are measured from the mean of the O atoms.", "The ideal field comes from the path's steepest slope of the energy against the polarisation, with the whole crystal turning over at once. Real crystals switch at far lower fields, by moving the walls between domains, if they don't break down first.", "The values leave out spin–orbit coupling.", "The remaining notes are on the crystal's structure and ground state.", "In our tests on oxides of divalent Mn or Ni, the gap in r²SCAN with a U was mostly too narrow, by up to 1.8 eV.", "r²SCAN+U can choose the wrong magnetic order, or give one to a crystal that really has none."], "caution": "Some of these results are doubtful; see the notes after them.", "structure": {"cell": {"a": 5.228, "c": 14.067}, "sites": [["Ni", "3a", 0, 0, 0], ["Ni", "3a", 0, 0, 0.4946], ["In", "3a", 0, 0, 0.2064], ["Sb", "3a", 0, 0, 0.6972], ["O", "9b", 0.0137, 0.7162, 0.6015], ["O", "9b", 0.0254, 0.3468, 0.7625]], "relaxed_in": "r²SCAN+U (U = 2.4 eV on Ni)", "starting_structure": "a calculated one from the Materials Project"}, "values": {"spontaneous_polarisation_μC_per_cm2": 82.2, "switching_barrier_upper_bound_meV_per_atom": 209, "polar_well_depth_upper_bound_meV_per_atom": 67.7, "ideal_switching_field_upper_bound_MV_per_cm": 120, "its_components_along_the_axes_μC_per_cm2": {"c": 82.2}, "quanta_between_branches_μC_per_cm2": {"c": 203}, "shifts_along_the_polarisation_Å": {"Ni1": 1.73, "Ni2": 0.11, "In": 0.34, "Sb": 0.21, "O1": 0.11, "O2": -0.11}, "reference_band_gap_eV": 2.03, "reference_energy_above_the_crystal_meV_per_atom": 67.7, "reference_structure": {"space_group": "R-3", "cell": {"a": 5.295, "c": 14.21}, "sites": [["Ni", "6c", 0, 0, 0.3048], ["In", "3a", 0, 0, 0], ["Sb", "3b", 0, 0, 0.5], ["O", "18f", 0.0062, 0.2972, 0.5881]]}}, "ground_state": {"method": "r²SCAN+U", "program": "dft", "energy_above_hull_meV_per_atom": 3, "magnetic_order": "ferrimagnetic"}, "notes_on_the_results": {"notes": ["The path has a hump, 45% of the way from the crystal to the reference. It may be far smaller or absent on a better path, and another route could be easier. Without the hump, the barrier would be the reference's own height.", "The path has a gap at every point that was calculated.", "Another reference, in space group R32, lies 293 meV per atom above the crystal. Its unrelaxed path's barrier is 293 meV per atom. By that route the polarisation would be 121 μC/cm² along −c, since other atoms end in other places, and so more or less charge is carried across the crystal.", "The remaining notes are on the crystal's structure and ground state.", "Its opposed Ni moments are equal, as in an antiferromagnet, and it counts as ferrimagnetic only because no symmetry relates their sites."]}, "run_times": {"this_property": ["The learned potential PET-OMat, screening of polarisation-switching paths (10 atoms, 2 paths): 11 s on 4 vCPUs (Intel Xeon).", "r²SCAN+U relaxation, 3 runs (10 atoms, spin-polarised): from 18 s (162 k-points, 2 steps) to 89 s (98 k-points, 12 steps) on 16 vCPUs, summing to 2.8 min.", "r²SCAN+U single point, 2 runs (10 atoms, 7×7×7 k-mesh, spin-polarised): 79 to 86 s each on 4 vCPUs (Intel Xeon).", "r²SCAN+U single point with band energies, 3 runs (10 atoms, 7×7×7 k-mesh, spin-polarised): from 12 s (bands at 25 k-points) to 36 s (bands at 175 k-points) on 16 vCPUs, summing to 73 s.", "r²SCAN+U single point with band energies (10 atoms, 7×7×7 k-mesh, bands at 12 k-points, spin-polarised): 67 s on 4 vCPUs (Intel Xeon).", "r²SCAN+U single point with Berry-phase polarisation, 18 runs (10 atoms, 7×7×7 k-mesh, spin-polarised): 95 s to 2.4 min each on 4 vCPUs (Intel Xeon), summing to 35 min.", "Together these used 3.7 vCPU-hours."]}}